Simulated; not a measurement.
{"material": "amorphous Sc₀.₇Al₀.₃O₀.₉₁N₀.₃₉ on GaN", "family": "amorphous insulators on GaN and silicon carbide", "design": {"channel": "GaN", "host": "Sc", "guest": "Al", "share": 0.3, "nitrogen": 0.3}, "what": "one cell of amorphous Sc₀.₇Al₀.₃O₀.₉₁N₀.₃₉", "formula": "Al15Sc35N20O45", "method": "Quenched from the melt with the learned potential PET-MAD, which also gave the vibrations, and relaxed with its cell in r²SCAN (our DFT code). The gap with vibrations is from one snapshot, so its difference from the gap at rest is noisy. A gap is at Γ. It passes over one filled level for every 20 anions, and up to as many empty ones that are spread over fewer than ten atoms. The optical permittivity is from r²SCAN in VASP.", "check_against_measurements": {"summary": "Barriers for holes were compared with 18 photoemission values from three groups, mostly of simple oxides on GaN. A change of insulator within one group's values was 0.63 eV off, against 1.03 eV for predicting no change, but among the metal oxides alone it was hardly better than predicting no change. Barriers for electrons failed the same check (1.6 eV off, no better than no change), and oxynitrides, the interface's own dipole and the other properties are unchecked.", "properties": {"barrier for holes": {"bar": "missed, with an error in a change of 0.63 eV, where 0.5 was allowed and predicting no change gives 1.03", "least_change_taken_as_resolved": "0.65 eV"}}, "failed": {"barrier for electrons": "an error in a change of 1.63 eV, against a bar of 0.50 and 1.60 for predicting no change"}}, "known_limit": "Against 12 measured cases on GaN and SiC, ten of this method's conduction edges were within about 0.8 eV, as often high as low. MgO's was about 3 eV too low, and that of an oxide of Al and Ti 1.5 eV too high. So a change in the barrier for electrons between insulators was no better than predicting none.", "caveats": ["By our own rule, a cell is partly crystallised if its cations' strongest Bragg peak is over half a perfect crystal's. Glassy ones have 0.15 to 0.4 of it, and some lie between.", "The hybrid's gaps of these glasses can miss those of real films by about 2 eV either way. Silica's is 9.9 eV against a measured 8.9 (Afanas'ev and Stesmans, 2000), and MgO's barriers on GaN are 2.3 eV for holes and 0.1 for electrons, against a measured 1.2 and 2.8 (Supardan and colleagues, 2019)."], "quench_ps": 13.8, "partly_crystallised": false, "gap_ev": {"r2scan": 3.103, "hse06": 3.987, "dielectric_dependent_pbe0": 4.527, "dielectric_dependent_pbe0_with_vibrations": 4.182}, "cations": {"Al": {"anions_around": 4.067, "median_bond_angstrom": 1.803}, "Sc": {"anions_around": 5.629, "median_bond_angstrom": 2.15}}, "largest_force_left_ev_angstrom": 0.049, "structure_from_learned_potential": {"lattice_angstrom": [[11.393, 0.0, 0.0], [0.0, 11.393, 0.0], [0.0, 0.0, 11.393]], "sites_fractional": [["N", 0.9814, 0.5702, 0.0872], ["Sc", 0.2541, 0.1515, 0.3803], ["Sc", 0.7244, 0.0782, 0.4205], ["O", 0.4917, 0.37, 0.8655], ["Sc", 0.762, 0.8543, 0.7074], ["N", 0.7074, 0.2898, 0.7685], ["Sc", 0.8741, 0.6666, 0.1955], ["Sc", 0.5435, 0.7232, 0.4935], ["O", 0.5514, 0.0096, 0.4225], ["N", 0.5206, 0.3991, 0.6176], ["N", 0.0688, 0.3938, 0.681], ["O", 0.4896, 0.8082, 0.3207], ["O", 0.9932, 0.3904, 0.3934], ["O", 0.4453, 0.7719, 0.8984], ["N", 0.3339, 0.9654, 0.7935], ["Sc", 0.5518, 0.2641, 0.2405], ["Sc", 0.2382, 0.8667, 0.1611], ["O", 0.0551, 0.9305, 0.8099], ["O", 0.1343, 0.43, 0.9385], ["Sc", 0.7403, 0.1203, 0.8332], ["Sc", 0.9716, 0.4048, 0.0236], ["Al", 0.1041, 0.9953, 0.5248], ["Sc", 0.3059, 0.1303, 0.121], ["Sc", 0.6827, 0.4212, 0.9001], ["Sc", 0.4739, 0.5189, 0.7412], ["O", 0.6133, 0.5797, 0.8581], ["Al", 0.7243, 0.8917, 0.005], ["Al", 0.5119, 0.1393, 0.4971], ["Sc", 0.8907, 0.6463, 0.9266], ["Sc", 0.4654, 0.965, 0.9141], ["N", 0.3551, 0.7427, 0.535], ["O", 0.3266, 0.9703, 0.0297], ["O", 0.7215, 0.5688, 0.1175], ["O", 0.0993, 0.917, 0.0705], ["N", 0.352, 0.2824, 0.0303], ["Al", 0.9582, 0.8929, 0.1297], ["O", 0.2167, 0.7567, 0.7693], ["O", 0.7576, 0.0469, 0.9934], ["O", 0.2939, 0.4998, 0.6702], ["Sc", 0.704, 0.3577, 0.5919], ["N", 0.5319, 0.57, 0.4024], ["Al", 0.2201, 0.3556, 0.6357], ["N", 0.8608, 0.4577, 0.8918], ["O", 0.8311, 0.0156, 0.7133], ["Al", 0.6918, 0.5476, 0.3873], ["N", 0.848, 0.798, 0.0536], ["N", 0.2055, 0.2837, 0.4949], ["O", 0.4502, 0.1225, 0.6328], ["Sc", 0.1682, 0.4001, 0.3432], ["Sc", 0.0836, 0.7359, 0.4066], ["Al", 0.9768, 0.0531, 0.7613], ["Al", 0.3812, 0.668, 0.9929], ["N", 0.2306, 0.2582, 0.239], ["O", 0.4839, 0.1328, 0.136], ["O", 0.055, 0.6546, 0.8728], ["Sc", 0.9116, 0.3324, 0.7651], ["O", 0.5202, 0.698, 0.6906], ["Sc", 0.2991, 0.3737, 0.8938], ["Sc", 0.2871, 0.0922, 0.6825], ["O", 0.2946, 0.2666, 0.7452], ["O", 0.2471, 0.7399, 0.0308], ["Sc", 0.3405, 0.8701, 0.4086], ["Sc", 0.146, 0.5872, 0.0333], ["N", 0.2347, 0.7639, 0.3084], ["O", 0.3306, 0.0035, 0.2678], ["Sc", 0.0257, 0.2394, 0.518], ["Al", 0.2585, 0.6086, 0.5493], ["O", 0.0365, 0.8578, 0.5374], ["O", 0.8477, 0.9619, 0.4042], ["O", 0.653, 0.1987, 0.5251], ["O", 0.4507, 0.647, 0.1273], ["O", 0.8762, 0.7352, 0.7521], ["Sc", 0.9538, 0.5084, 0.5337], ["O", 0.7034, 0.8058, 0.5498], ["Al", 0.5803, 0.7276, 0.8336], ["O", 0.3364, 0.5501, 0.9037], ["Sc", 0.5263, 0.9844, 0.2418], ["O", 0.0716, 0.0972, 0.6435], ["O", 0.768, 0.515, 0.5209], ["Sc", 0.8299, 0.7865, 0.4269], ["O", 0.9263, 0.1743, 0.8447], ["O", 0.4474, 0.4038, 0.2468], ["O", 0.945, 0.6318, 0.4004], ["Sc", 0.3653, 0.8047, 0.7067], ["N", 0.081, 0.0869, 0.3997], ["Sc", 0.517, 0.2562, 0.733], ["O", 0.8683, 0.1894, 0.3737], ["N", 0.2813, 0.5157, 0.4202], ["Al", 0.5087, 0.248, 0.9937], ["N", 0.6541, 0.8687, 0.8555], ["Sc", 0.1344, 0.5425, 0.7616], ["O", 0.2389, 0.504, 0.1756], ["O", 0.8779, 0.3212, 0.5885], ["O", 0.4459, 0.2287, 0.3937], ["O", 0.6719, 0.1173, 0.2558], ["O", 0.7254, 0.4053, 0.311], ["Sc", 0.4372, 0.4203, 0.4461], ["Al", 0.7353, 0.4188, 0.1469], ["Sc", 0.0452, 0.772, 0.7055], ["Al", 0.3207, 0.371, 0.1618], ["O", 0.6059, 0.8811, 0.1143], ["Al", 0.9472, 0.0566, 0.3286], ["N", 0.0984, 0.6292, 0.5903], ["N", 0.6392, 0.3135, 0.0688], ["Sc", 0.6013, 0.7125, 0.1947], ["O", 0.2617, 0.9957, 0.5282], ["O", 0.5404, 0.1335, 0.8861], ["Sc", 0.3567, 0.6174, 0.2872], ["Sc", 0.198, 0.8832, 0.9041], ["Al", 0.8734, 0.3311, 0.3123], ["O", 0.9742, 0.8111, 0.2666], ["N", 0.8721, 0.3217, 0.153], ["Sc", 0.7901, 0.1554, 0.1251], ["N", 0.7298, 0.6926, 0.3202], ["O", 0.9168, 0.0376, 0.179]]}, "structure_after_r2scan": {"lattice_angstrom": [[11.579, -0.078, 0.041], [-0.078, 11.163, -0.141], [0.041, -0.141, 11.386]], "sites_fractional": [["N", 0.9827, 0.5691, 0.0916], ["Sc", 0.2506, 0.1513, 0.3814], ["Sc", 0.716, 0.0733, 0.4201], ["O", 0.4905, 0.3634, 0.8627], ["Sc", 0.7698, 0.8493, 0.7128], ["N", 0.7122, 0.2928, 0.7683], ["Sc", 0.8736, 0.6674, 0.1976], ["Sc", 0.5458, 0.7303, 0.4936], ["O", 0.5409, 0.9988, 0.4231], ["N", 0.5245, 0.3941, 0.6166], ["N", 0.068, 0.4092, 0.6794], ["O", 0.4815, 0.7987, 0.3111], ["O", 0.9947, 0.3912, 0.3926], ["O", 0.4451, 0.7713, 0.8976], ["N", 0.3363, 0.9657, 0.7959], ["Sc", 0.5449, 0.257, 0.2333], ["Sc", 0.2312, 0.865, 0.1649], ["O", 0.0652, 0.9382, 0.806], ["O", 0.1327, 0.422, 0.9461], ["Sc", 0.7469, 0.1235, 0.8393], ["Sc", 0.9675, 0.4009, 0.0224], ["Al", 0.0961, 0.0017, 0.5226], ["Sc", 0.3065, 0.126, 0.1209], ["Sc", 0.6833, 0.4263, 0.9035], ["Sc", 0.4724, 0.5134, 0.739], ["O", 0.6067, 0.5773, 0.8585], ["Al", 0.7265, 0.8883, 0.0059], ["Al", 0.5064, 0.1347, 0.4969], ["Sc", 0.9, 0.6506, 0.9261], ["Sc", 0.4628, 0.9659, 0.9193], ["N", 0.3622, 0.7488, 0.5352], ["O", 0.3217, 0.9643, 0.0295], ["O", 0.7206, 0.5671, 0.1168], ["O", 0.0986, 0.916, 0.0673], ["N", 0.3573, 0.2797, 0.032], ["Al", 0.96, 0.8932, 0.1276], ["O", 0.2185, 0.7499, 0.7633], ["O", 0.7587, 0.0466, 0.9964], ["O", 0.2981, 0.5048, 0.6606], ["Sc", 0.7067, 0.3583, 0.5911], ["N", 0.5367, 0.5696, 0.4085], ["Al", 0.2154, 0.361, 0.6364], ["N", 0.8596, 0.463, 0.8951], ["O", 0.8377, 0.0143, 0.724], ["Al", 0.6935, 0.5507, 0.3938], ["N", 0.8499, 0.7965, 0.0525], ["N", 0.2041, 0.2895, 0.4935], ["O", 0.4385, 0.124, 0.6296], ["Sc", 0.1696, 0.4033, 0.3428], ["Sc", 0.0809, 0.736, 0.4058], ["Al", 0.9808, 0.0597, 0.7654], ["Al", 0.3811, 0.6649, 0.9912], ["N", 0.2348, 0.2577, 0.2403], ["O", 0.482, 0.1202, 0.1284], ["O", 0.0646, 0.6607, 0.8821], ["Sc", 0.9129, 0.3408, 0.7639], ["O", 0.5207, 0.695, 0.6891], ["Sc", 0.2944, 0.3671, 0.8973], ["Sc", 0.2799, 0.0907, 0.6851], ["O", 0.2764, 0.2678, 0.7465], ["O", 0.251, 0.7364, 0.0347], ["Sc", 0.3414, 0.8732, 0.4102], ["Sc", 0.1467, 0.5829, 0.0404], ["N", 0.2337, 0.7626, 0.3119], ["O", 0.3263, 0.0029, 0.2672], ["Sc", 0.0265, 0.2465, 0.5177], ["Al", 0.2631, 0.614, 0.542], ["O", 0.0261, 0.8629, 0.5349], ["O", 0.8427, 0.9628, 0.4037], ["O", 0.6469, 0.1886, 0.5357], ["O", 0.4545, 0.6375, 0.1198], ["O", 0.8886, 0.7306, 0.7468], ["Sc", 0.9547, 0.5129, 0.5364], ["O", 0.7042, 0.8119, 0.5553], ["Al", 0.5787, 0.7263, 0.8319], ["O", 0.3279, 0.5483, 0.8961], ["Sc", 0.5221, 0.9757, 0.2382], ["O", 0.0672, 0.1053, 0.6433], ["O", 0.7701, 0.5202, 0.5254], ["Sc", 0.8301, 0.7871, 0.4336], ["O", 0.9308, 0.1848, 0.8499], ["O", 0.4494, 0.4037, 0.2478], ["O", 0.9408, 0.6323, 0.3985], ["Sc", 0.3697, 0.8021, 0.7098], ["N", 0.0734, 0.0942, 0.3992], ["Sc", 0.529, 0.2481, 0.7292], ["O", 0.8551, 0.1901, 0.3677], ["N", 0.289, 0.5174, 0.4138], ["Al", 0.5098, 0.2494, 0.9862], ["N", 0.6616, 0.8622, 0.857], ["Sc", 0.1507, 0.5577, 0.7662], ["O", 0.2426, 0.5042, 0.1751], ["O", 0.8791, 0.3256, 0.5873], ["O", 0.4477, 0.2248, 0.3921], ["O", 0.6608, 0.111, 0.2577], ["O", 0.7295, 0.41, 0.3137], ["Sc", 0.4381, 0.4193, 0.4444], ["Al", 0.7336, 0.4165, 0.1501], ["Sc", 0.0501, 0.7781, 0.6963], ["Al", 0.3246, 0.3718, 0.1639], ["O", 0.6092, 0.8737, 0.1135], ["Al", 0.941, 0.0584, 0.3294], ["N", 0.1048, 0.6369, 0.5785], ["N", 0.6378, 0.3102, 0.0689], ["Sc", 0.6045, 0.7037, 0.1901], ["O", 0.2507, 0.9988, 0.5242], ["O", 0.547, 0.13, 0.8817], ["Sc", 0.3632, 0.6225, 0.2853], ["Sc", 0.1976, 0.8778, 0.9065], ["Al", 0.8729, 0.335, 0.3128], ["O", 0.9789, 0.8135, 0.2632], ["N", 0.8681, 0.322, 0.1528], ["Sc", 0.787, 0.152, 0.1343], ["N", 0.7279, 0.6969, 0.3226], ["O", 0.9153, 0.0378, 0.1792]]}, "run_times": ["r²SCAN and HSE06 on the channel's crystal in our DFT code (4 atoms): 11 s on 16 vCPUs (Intel Xeon).", "melt, quench and vibrations of the glass with PET-MAD, 6 runs (115 atoms): 3,488 to 3,741 s each on 4 vCPUs (AMD EPYC).", "r²SCAN relaxation of the glass in our DFT code, 6 runs (115 atoms): 104 to 946 s each on 16 vCPUs (AMD EPYC, Intel Xeon).", "levels of the glass in our DFT code, once with HSE06 and twice with dielectric-dependent PBE0, 6 runs (115 atoms): 232 to 732 s each on 16 vCPUs (AMD EPYC, Intel Xeon).", "melt and quench of the insulator on the channel with PET-MAD, 10 runs (298 atoms): 1,463 to 2,697 s each on 16 vCPUs (AMD EPYC).", "r²SCAN relaxation of the stack in our DFT code, 10 runs (388 atoms): 318 to 894 s each on 16 vCPUs (AMD EPYC, Intel Xeon)."]}